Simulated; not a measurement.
{"formula": "BaLa3Al2", "space_group": "Pmc2_1", "property": "relaxed structure and formation energy", "method": {"name": "r²SCAN", "program": "dft", "known_error": "On alloys and other crystals with few anions or none in our tests, it missed measured formation enthalpies by 0.05 eV per atom and volumes by 1.5% on average. Its competing phases and elements may have used any of our builds. Put on one zero, their energies agreed within 0.13 meV per atom in nine of ten, but about one magnetic run in fifty ended in another state."}, "notes": ["The hull is built from a list of measured and predicted phases of these elements, in the same method. Most of those were relaxed by a learned potential and then loosely by DFT, which in a few left the potential's cell as it was.", "The states at the Fermi level are averaged over about 0.1 eV.", "A label such as La1 counts that element's sites, in the structure's order.", "The formation energy is relative to bcc Ba, double hcp La and fcc Al.", "Our list of phases has no other structure of this formula, so none was compared."], "structure": {"cell": {"a": 5.528, "b": 10.014, "c": 7.054}, "sites": [["Ba", "2a", 0, 0.0486, 0], ["La", "2a", 0, 0.3343, 0.2879], ["La", "2b", 0.5, 0.1731, 0.7167], ["La", "2b", 0.5, 0.4546, -0.002], ["Al", "2a", 0, 0.35, 0.7698], ["Al", "2b", 0.5, 0.1669, 0.2415]], "relaxed_in": "r²SCAN", "before_relaxation": {"source": "a guess, made by putting other elements into a known structure and scaling its cell", "space_group": "Pmc2_1", "cell": {"a": 5.548, "b": 9.991, "c": 7.068}, "sites": [["Ba", "2a", 0, 0.0321, 0], ["La", "2a", 0, 0.3276, 0.2993], ["La", "2b", 0.5, 0.1689, 0.7249], ["La", "2b", 0.5, 0.4618, 0.0193], ["Al", "2a", 0, 0.3427, 0.787], ["Al", "2b", 0.5, 0.1555, 0.2367]]}}, "values": {"formation_energy_eV_per_atom": -0.225, "energy_above_hull_meV_per_atom": 94, "cohesive_energy_eV_per_atom": 3.73, "band_gap_eV": 0.0, "states_at_fermi_level_per_eV_per_atom": 0.9, "unenhanced_sommerfeld_coefficient_mJ_per_K2_per_mol_of_atoms": 2.12, "density_g_per_cm3": 5.17, "volume_Å3_per_atom": 32.54, "magnetic_order": "none", "dimensions_of_bonding": 3, "is_polar": true, "nearest_neighbours_Å": {"La–Al": 3.16, "Ba–Al": 3.43}, "neighbours": {"Ba": "5 Al (1 at 3.43, 2 at 3.46 and 2 at 3.95 Å), 6 La at 3.51 to 4.12 Å and 2 Ba at 3.66 Å", "La1": "5 Al at 3.16 to 3.66 Å, 2 Ba at 3.51 and 4.12 Å and 4 La (2 at 3.64 and 2 at 3.78 Å)", "La2": "5 Al at 3.30 to 3.70 Å, 2 La at 3.45 and 4.03 Å and 4 Ba (2 at 3.63 and 2 at 3.86 Å)", "La3": "5 Al (1 at 3.35, 2 at 3.37 and 2 at 3.89 Å) and 8 La at 3.45 to 4.03 Å", "Al1": "9 La at 3.16 to 3.89 Å and 1 Ba at 3.43 Å", "Al2": "6 La at 3.25 to 3.70 Å and 4 Ba (2 at 3.46 and 2 at 3.95 Å)"}, "lowest_mixture_of_other_formulas": [{"formula": "LaAl", "space_group": "Cmcm", "share_of_atoms": 0.5, "formation_energy_eV_per_atom": -0.466, "structure_is_from": "the Materials Project"}, {"formula": "La3Al", "space_group": "P6_3/mmc", "share_of_atoms": 0.333, "formation_energy_eV_per_atom": -0.259, "structure_is_from": "the Materials Project"}, {"formula": "Ba", "share_of_atoms": 0.167}], "energy_above_that_mixture_meV_per_atom": 94}, "notes_on_the_results": {"notes": ["DFT reaches this structure both by itself and after a learned potential has taken the relaxation's first steps. No distortion of lower symmetry was looked for, except any that an order of spins or orbitals brings, so the crystal may be unstable against one.", "No lower state came from starting with parallel or opposed spins. The first, coarse run had moments, which died in the relaxation."]}, "run_times": {"relaxation_and_ground_state": ["The learned potential PET-MAD, first guess at the structure, which DFT may not use (12 atoms): 11 s on 4 vCPUs (AMD EPYC).", "r²SCAN single point, 5 runs (12 atoms): from 23 s (120 k-points, light settings) to 80 s (24 k-points, spin-polarised) on 4 vCPUs (AMD EPYC), summing to 3.2 min.", "r²SCAN single point, 16 runs: from 15 s to 36 s (both of those: 12 atoms, 120 k-points, spin-polarised, light settings) on 16 vCPUs (AMD EPYC), summing to 6.1 min.", "r²SCAN relaxation, 2 runs (12 atoms, 96 k-points, spin-polarised, 7 steps): 52 to 54 s each on 16 vCPUs (AMD EPYC).", "r²SCAN relaxation (12 atoms, 36 k-points, 8 steps): 41 s on 4 vCPUs (AMD EPYC).", "r²SCAN single point with band energies (12 atoms, 120 k-points, bands at 135 k-points): 24 s on 16 vCPUs (AMD EPYC).", "Together these used 2.5 vCPU-hours."]}}